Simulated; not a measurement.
{"material": "amorphous Si₆₀La₂₄B₁₆ oxide", "nominal_atomic_percent": {"B": 5.71, "La": 8.57, "O": 64.29, "Si": 21.43}, "how_its_cells_were_made": "The learned potential PET-MAD-S 1.6 cooled 6 melts of about 98 atoms (starting temperature 4000 to 4500 K) at 110 to 120 K/ps, with its pressure corrected to DFT's, to 45% of their starting temperature, and then to 300 K in a few ps. VASP, in r²SCAN+rVV10 without spin, then relaxed each glass's atoms and volume at 0 K. Springs kept the hot anions from pairing. So fast a quench leaves more disorder than a real glass has, and the composition may really crystallise or unmix.", "cell": "Number 2 of 6. One cell's values scatter about the glass's.", "atoms_in_the_cell": {"B": 5, "La": 9, "O": 63, "Si": 21}, "structure": {"method": "A learned potential's quench, last relaxed in r²SCAN+rVV10 by our DFT code.", "cubic_cell_side_angstrom": 11.137, "positions_angstrom": {"B": [[10.59, 7.3, 1.43], [2.39, 4.52, 6.97], [2.1, 3.14, 0.86], [9.45, 9.11, 2.53], [1.48, 2.66, 5.56]], "La": [[8.36, 6.27, 2.95], [10.66, 3.09, 3.53], [6.85, 8.99, 5.64], [4.04, 6.94, 7.77], [1.66, 5.94, 11.08], [6.01, 0.17, 8.74], [1.54, 9.44, 2.77], [9.6, 0.73, 6.89], [3.2, 2.46, 9.17]], "O": [[6.5, 2.68, 5.03], [7.35, 0.26, 5.84], [8.36, 0.87, 9.06], [1.87, 5.65, 6.37], [3.67, 10.1, 3.12], [5.39, 9.19, 1.3], [6.97, 6.91, 7.47], [9.42, 1.58, 2.46], [0.73, 7.74, 1.31], [2.06, 3.09, 4.36], [10.24, 6.02, 1.64], [3.77, 5.08, 4.05], [6.99, 0.82, 3.19], [8.3, 6.94, 5.27], [2.06, 7.08, 4.25], [0.32, 10.89, 1.54], [9.52, 8.29, 1.45], [4.15, 7.34, 2.77], [7.18, 9.31, 8.3], [1.55, 9.46, 9.83], [3.36, 2.39, 0.61], [0.43, 1.86, 5.46], [7.56, 4.62, 6.33], [0.04, 5.22, 4.39], [11.11, 7.44, 5.77], [3.37, 4.67, 7.89], [5.01, 0.5, 4.82], [1.01, 2.31, 1.44], [10.85, 5.91, 9.88], [8.05, 2.92, 10.66], [4.48, 1.32, 7.31], [9.25, 9.5, 6.03], [4.48, 7.2, 5.48], [10.25, 1.44, 10.85], [0.54, 11.11, 7.54], [8.59, 7.36, 9.59], [1.55, 0.8, 10.54], [10.16, 8.58, 3.63], [3.75, 11.11, 9.55], [2.7, 11.1, 5.85], [9.46, 6.03, 7.57], [5.92, 3.11, 1.06], [4.26, 2.69, 3.02], [4.04, 6.03, 10.72], [6.66, 8.02, 3.37], [5.57, 2.48, 9.68], [5.93, 7.44, 9.74], [2.14, 7.12, 8.97], [1.77, 3.69, 10.73], [7.9, 0.52, 0.59], [1.93, 3.23, 6.76], [4.95, 9.93, 6.84], [5.01, 0.62, 1.38], [2.36, 4.19, 1.95], [6.18, 6.69, 1.19], [8.3, 4.21, 3.76], [1.99, 8.96, 7.24], [3.01, 10.08, 0.72], [0.58, 9.87, 5.17], [8.66, 10.17, 2.69], [10.83, 8.14, 8.48], [6.47, 4.95, 10.38], [9.11, 2.58, 5.56]], "Si": [[4.67, 2.2, 1.53], [5.6, 6.23, 10.84], [10.43, 8.8, 5.25], [8.25, 0.54, 2.2], [8.16, 6.09, 6.62], [8.67, 1.41, 10.56], [2.49, 10.62, 10.4], [1.45, 10.34, 6.51], [0.41, 1.04, 0.59], [7.87, 3.52, 5.17], [6.49, 3.34, 10.68], [0.91, 6.27, 5.16], [7.25, 7.83, 8.85], [3.12, 3.79, 3.34], [9.99, 6.8, 8.92], [4.26, 0.14, 6.22], [1.27, 8.43, 8.63], [3.67, 6.69, 4.2], [5.58, 7.86, 2.2], [6.51, 1.09, 4.72], [4.32, 10.35, 1.7]]}}, "density": {"method": "The volume that VASP's r²SCAN+rVV10 gave after the learned potential's quench.", "known_error": "It was 4% from the measured density (root mean square) in 45 oxide glasses and dense films.", "g_per_cm3": 3.49}, "thermal_conductivity": {"method": "Calculated by the harmonic theory of Allen and Feldman, in r²SCAN+rVV10 without spin, by our plane-wave PAW DFT code. That relaxed the cell's atoms again at its volume, to 0.003 eV/Å, and found its force constants by perturbation theory, at 500 eV and Γ. They were interpolated to 4×4×4 wavevectors, with the long-ranged forces of the Born charges. A mode's diffusivity sums its couplings to the others by the heat flux, and we gave that sum's delta function a Gaussian's standard deviation of 1.4 meV, which is four spacings of the lower half of the modes. The modes have Bose–Einstein statistics, and the structure is frozen at every temperature. Anharmonicity, the long free paths of sound waves, any electrons' heat and a film's interfaces are left out.", "known_error": "It usually reads low, and it failed its check on films. For about 55 bulk oxide glasses at room temperature, it gave a median 0.8 of the measured value, and 0.65 to 1.1 for eight in ten. About a quarter of those were measured as diffusivities, which we multiplied by our own heat capacities. For 19 oxide and nitride films the median was 0.8 too, but that range was 0.5 to 1.6, and it predicted the changes between one laboratory's films no better than assuming none. In–Zn and In–Ga–Zn oxides read 0.45 to 0.75, and no oxide of Hf or Zr could be checked. Other temperatures are nearly unchecked, and the cold values can be much lower still, as Si₃N₄'s was at 100 K.", "cautions": ["Some of these results are doubtful; see the notes after them."], "at_300_k_w_per_m_k": 0.697, "along_x_y_and_z_at_300_k_w_per_m_k": [0.747, 0.738, 0.608], "by_temperature_w_per_m_k": {"100 K": 0.379, "150 K": 0.502, "200 K": 0.588, "250 K": 0.651, "300 K": 0.697, "400 K": 0.762, "500 K": 0.803, "600 K": 0.83}, "notes_on_the_results": {"cautions": ["In this cell, some interpolated modes away from Γ are imaginary, and are left out."]}}, "dielectric_response": {"method": "Perturbation theory in r²SCAN+rVV10 by our DFT code, on a shifted 2×2×2 mesh, with the ions' part from the harmonic modes at Γ. One soft mode can dominate that part in a cell.", "known_error": "These weren't themselves checked against measurements. In 356 oxide cells both constants were a median 2% above those of a method in VASP, whose static constant erred by about 25% against measured oxides. That one was 1.6 to 1.8 times too high for five of nine films with much La or Zr, and only 0.4 to 0.6 of the four highest measured constants, those of Nb₂O₅, SrTa₂O₆, LaLuO₃ and a bismuth borate.", "electronic_dielectric_constant": 2.71, "static_dielectric_constant": 10.7, "mean_born_charges_e": {"B": 2.2, "La": 3.9, "O": -1.82, "Si": 3.26}}, "run_times": ["r²SCAN+rVV10 relaxation, perturbation theory with a field and Allen–Feldman sums in our DFT code (98 atoms): 451 s on 16 vCPUs (AMD EPYC)."]}